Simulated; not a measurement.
{"formula": "SrMg4Ge2", "space_group": "P4_2/mnm", "property": "electric field gradients and quadrupole couplings", "method": {"name": "r²SCAN", "program": "dft", "known_error": "In our tests on 74 crystals, 83 quadrupole couplings of various elements lay typically 10% from the measured ones, and within 25% four times in five, though small ones can be far off."}, "notes": ["The gradients are for atoms at rest. Vzz is the tensor's principal value of largest size. A coupling is the size of eQVzz/h, for the isotope's tabulated quadrupole moment Q (Stone, IAEA, INDC(NDS)-0833, 2021)."], "caution": "Some of these results are doubtful; see the notes after them.", "values": {"sites": {"Sr": {"Vzz_1e21_V_per_m2": 0.41, "asymmetry": 0.19, "isotope": "87Sr", "quadrupole_coupling_size_MHz": 3.04, "highest_NQR_line_MHz": 0.506}, "Mg": {"Vzz_1e21_V_per_m2": 0.71, "asymmetry": 0.7, "Vzz_axis": "at right angles to c", "isotope": "25Mg", "quadrupole_coupling_size_MHz": 3.42, "highest_NQR_line_MHz": 0.951}, "Ge": {"Vzz_1e21_V_per_m2": 5.62, "asymmetry": 0.27, "isotope": "73Ge", "quadrupole_coupling_size_MHz": 26.6, "highest_NQR_line_MHz": 4.41}}}, "structure": {"cell": {"a": 8.601, "c": 4.348}, "sites": [["Sr", "2a", 0, 0, 0], ["Mg", "8i", 0.1635, 0.588, 0], ["Ge", "4f", 0.2862, 0.2862, 0]], "relaxed_in": "r²SCAN", "starting_structure": "a calculated one from the Alexandria database"}, "ground_state": {"method": "r²SCAN", "program": "dft", "energy_above_hull_meV_per_atom": 34, "magnetic_order": "none"}, "notes_on_the_results": {"notes": ["At Sr and Ge, a coarser mesh of k-points may change the gradient by up to a quarter, or by 0.04 × 10²¹ V/m² where it is small."]}, "run_times": {"this_property": ["r²SCAN single point with electric field gradients (14 atoms, 576 k-points): 10 s on 16 vCPUs (AMD EPYC).", "r²SCAN single point with electric field gradients (14 atoms, 256 k-points): 29 s on 4 vCPUs (AMD EPYC).", "Together these used 4.6 vCPU-minutes."]}}